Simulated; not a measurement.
{"formula": "C13H19NO6", "space_group": "P2_1", "property": "electric field gradients and quadrupole couplings", "method": {"name": "r²SCAN+rVV10", "program": "dft", "known_error": "In our tests on 74 crystals, 83 quadrupole couplings of various elements lay typically 10% from the measured ones, and within 25% four times in five, though small ones can be far off."}, "notes": ["The gradients are for atoms at rest. Vzz is the tensor's principal value of largest size. A coupling is the size of eQVzz/h, for the isotope's tabulated quadrupole moment Q (Stone, IAEA, INDC(NDS)-0833, 2021). A site's number counts its element's sites in the structure's order.", "Our tests had no ²H, and no ¹⁴N in a molecule. Where water or a CH₃, NH₃ or NH₄ group turns, a measured coupling is an average, and can be far smaller.", "The remaining notes are on the crystal's structure and ground state.", "In a crystal of molecules, the gap in r²SCAN+rVV10 was typically 35 to 45% narrower than by G₀W₀ in our tests."], "caution": "Some of these results are doubtful; see the notes after them.", "values": {"sites": {"C1": {"Vzz_1e21_V_per_m2": 3.37, "asymmetry": 0.2}, "C2": {"Vzz_1e21_V_per_m2": -1.04, "asymmetry": 0.4}, "C3": {"Vzz_1e21_V_per_m2": 3.71, "asymmetry": 0.59}, "C4": {"Vzz_1e21_V_per_m2": 3.1, "asymmetry": 0.54}, "C5": {"Vzz_1e21_V_per_m2": -0.73, "asymmetry": 0.58}, "C6": {"Vzz_1e21_V_per_m2": 2.64, "asymmetry": 0.45}, "C7": {"Vzz_1e21_V_per_m2": 2.47, "asymmetry": 0.93}, "C8": {"Vzz_1e21_V_per_m2": 2.04, "asymmetry": 0.52}, "C9": {"Vzz_1e21_V_per_m2": 3.27, "asymmetry": 0.88}, "C10": {"Vzz_1e21_V_per_m2": 4.99, "asymmetry": 0.03}, "C11": {"Vzz_1e21_V_per_m2": 0.77, "asymmetry": 0.24}, "C12": {"Vzz_1e21_V_per_m2": 3.23, "asymmetry": 0.91}, "C13": {"Vzz_1e21_V_per_m2": 5.19, "asymmetry": 0.12}, "H1": {"Vzz_1e21_V_per_m2": 2.88, "asymmetry": 0.05, "isotope": "2H", "quadrupole_coupling_size_MHz": 0.199, "highest_NQR_line_MHz": 0.152}, "H2": {"Vzz_1e21_V_per_m2": 2.68, "asymmetry": 0.0, "isotope": "2H", "quadrupole_coupling_size_MHz": 0.185, "highest_NQR_line_MHz": 0.139}, "H3": {"Vzz_1e21_V_per_m2": 2.55, "asymmetry": 0.08, "isotope": "2H", "quadrupole_coupling_size_MHz": 0.176, "highest_NQR_line_MHz": 0.136}, "H4": {"Vzz_1e21_V_per_m2": 2.62, "asymmetry": 0.06, "isotope": "2H", "quadrupole_coupling_size_MHz": 0.181, "highest_NQR_line_MHz": 0.139}, "H5": {"Vzz_1e21_V_per_m2": 2.76, "asymmetry": 0.07, "isotope": "2H", "quadrupole_coupling_size_MHz": 0.191, "highest_NQR_line_MHz": 0.146}, "H6": {"Vzz_1e21_V_per_m2": 2.74, "asymmetry": 0.03, "isotope": "2H", "quadrupole_coupling_size_MHz": 0.189, "highest_NQR_line_MHz": 0.143}, "H7": {"Vzz_1e21_V_per_m2": 2.65, "asymmetry": 0.0, "isotope": "2H", "quadrupole_coupling_size_MHz": 0.183, "highest_NQR_line_MHz": 0.138}, "H8": {"Vzz_1e21_V_per_m2": 3.04, "asymmetry": 0.17, "isotope": "2H", "quadrupole_coupling_size_MHz": 0.21, "highest_NQR_line_MHz": 0.167}, "H9": {"Vzz_1e21_V_per_m2": 2.86, "asymmetry": 0.05, "isotope": "2H", "quadrupole_coupling_size_MHz": 0.198, "highest_NQR_line_MHz": 0.151}, "H10": {"Vzz_1e21_V_per_m2": 2.79, "asymmetry": 0.06, "isotope": "2H", "quadrupole_coupling_size_MHz": 0.193, "highest_NQR_line_MHz": 0.148}, "H11": {"Vzz_1e21_V_per_m2": 2.81, "asymmetry": 0.09, "isotope": "2H", "quadrupole_coupling_size_MHz": 0.194, "highest_NQR_line_MHz": 0.15}, "H12": {"Vzz_1e21_V_per_m2": 2.77, "asymmetry": 0.09, "isotope": "2H", "quadrupole_coupling_size_MHz": 0.192, "highest_NQR_line_MHz": 0.148}, "H13": {"Vzz_1e21_V_per_m2": 2.79, "asymmetry": 0.08, "isotope": "2H", "quadrupole_coupling_size_MHz": 0.193, "highest_NQR_line_MHz": 0.148}, "H14": {"Vzz_1e21_V_per_m2": 2.77, "asymmetry": 0.04, "isotope": "2H", "quadrupole_coupling_size_MHz": 0.191, "highest_NQR_line_MHz": 0.145}, "H15": {"Vzz_1e21_V_per_m2": 2.74, "asymmetry": 0.1, "isotope": "2H", "quadrupole_coupling_size_MHz": 0.189, "highest_NQR_line_MHz": 0.146}, "H16": {"Vzz_1e21_V_per_m2": 2.76, "asymmetry": 0.09, "isotope": "2H", "quadrupole_coupling_size_MHz": 0.191, "highest_NQR_line_MHz": 0.147}, "H17": {"Vzz_1e21_V_per_m2": 2.77, "asymmetry": 0.02, "isotope": "2H", "quadrupole_coupling_size_MHz": 0.191, "highest_NQR_line_MHz": 0.144}, "H18": {"Vzz_1e21_V_per_m2": 2.8, "asymmetry": 0.02, "isotope": "2H", "quadrupole_coupling_size_MHz": 0.194, "highest_NQR_line_MHz": 0.146}, "H19": {"Vzz_1e21_V_per_m2": 2.73, "asymmetry": 0.1, "isotope": "2H", "quadrupole_coupling_size_MHz": 0.189, "highest_NQR_line_MHz": 0.147}, "O1": {"Vzz_1e21_V_per_m2": 16.3, "asymmetry": 0.94, "isotope": "17O", "quadrupole_coupling_size_MHz": 10.1, "highest_NQR_line_MHz": 2.7}, "O2": {"Vzz_1e21_V_per_m2": -13.0, "asymmetry": 0.45, "isotope": "17O", "quadrupole_coupling_size_MHz": 8.05, "highest_NQR_line_MHz": 2.33}, "O3": {"Vzz_1e21_V_per_m2": -14.8, "asymmetry": 0.03, "isotope": "17O", "quadrupole_coupling_size_MHz": 9.14, "highest_NQR_line_MHz": 2.74}, "O4": {"Vzz_1e21_V_per_m2": -14.5, "asymmetry": 0.01, "isotope": "17O", "quadrupole_coupling_size_MHz": 8.96, "highest_NQR_line_MHz": 2.69}, "O5": {"Vzz_1e21_V_per_m2": 15.7, "asymmetry": 0.31, "isotope": "17O", "quadrupole_coupling_size_MHz": 9.7, "highest_NQR_line_MHz": 2.86}, "O6": {"Vzz_1e21_V_per_m2": 15.6, "asymmetry": 0.39, "isotope": "17O", "quadrupole_coupling_size_MHz": 9.66, "highest_NQR_line_MHz": 2.82}, "N": {"Vzz_1e21_V_per_m2": -8.74, "asymmetry": 0.25, "Vzz_axis": "at 85° to its shortest bond (to C)", "isotope": "14N", "quadrupole_coupling_size_MHz": 4.32, "highest_NQR_line_MHz": 3.51}}}, "structure": {"cell": {"a": 8.531, "b": 7.442, "c": 11.559, "beta": 110.43}, "sites": [["C", "2a", 0.0016, 0, 0.3123], ["C", "2a", 0.0289, 0.8046, 0.7953], ["C", "2a", 0.0939, 0.2033, 0.641], ["C", "2a", 0.1099, 0.2662, 0.1574], ["C", "2a", 0.1149, 0.6316, 0.7788], ["C", "2a", 0.1139, 0.319, 0.0485], ["C", "2a", 0.2538, 0.6582, 0.7229], ["C", "2a", 0.281, 0.4594, 0.6859], ["C", "2a", 0.3237, 0.4645, 0.5678], ["C", "2a", 0.3318, 0.7188, 0.123], ["C", "2a", 0.41, 0.7489, 0.809], ["C", "2a", 0.4069, 0.3562, 0.7939], ["C", "2a", 0.481, 0.0504, 0.5217], ["H", "2a", 0.0134, 0.4004, 0.9869], ["H", "2a", 0.0222, 0.3698, 0.2947], ["H", "2a", 0.0328, 0.6554, 0.3724], ["H", "2a", 0.0784, 0.0702, 0.3961], ["H", "2a", 0.0819, 0.9238, 0.2745], ["H", "2a", 0.1195, 0.8961, 0.8583], ["H", "2a", 0.171, 0.5635, 0.8677], ["H", "2a", 0.19, 0.8793, 0.6221], ["H", "2a", 0.2171, 0.2869, 0.018], ["H", "2a", 0.2138, 0.1874, 0.2182], ["H", "2a", 0.2273, 0.6898, 0.1531], ["H", "2a", 0.2915, 0.7992, 0.039], ["H", "2a", 0.3601, 0.1159, 0.4913], ["H", "2a", 0.3791, 0.8861, 0.8269], ["H", "2a", 0.3885, 0.5944, 0.1071], ["H", "2a", 0.4278, 0.6295, 0.4066], ["H", "2a", 0.4608, 0.6799, 0.8976], ["H", "2a", 0.5056, 0.7559, 0.7664], ["H", "2a", 0.4725, 0.9159, 0.5564], ["O", "2a", 0.1889, 0.7482, 0.6082], ["O", "2a", 0.2076, 0.1021, 0.6383], ["O", "2a", 0.2318, 0.4095, 0.4692], ["O", "2a", 0.3761, 0.3154, 0.885], ["O", "2a", 0.4497, 0.8192, 0.222], ["O", "2a", 0.4711, 0.5403, 0.5862], ["N", "2a", 0.1168, 0.3791, 0.6612]], "relaxed_in": "r²SCAN+rVV10", "starting_structure": "a measured one from the Crystallography Open Database"}, "ground_state": {"method": "r²SCAN+rVV10", "program": "dft", "energy_above_hull_meV_per_atom": 204, "magnetic_order": "none"}, "notes_on_the_results": {"notes": ["By Löwdin's projections, N's p orbital along the axis of Vzz holds 1.57 electrons, and the two across it 1.17 each on average. These counts move charge from anions to cations, so they compare only between sites with like neighbours, and to about 0.03 electron. In our tests such counts followed large changes of a gradient, but not always those of about 10%.", "Where the asymmetry is near 1, Vzz's sign and axis say little."]}, "run_times": {"this_property": ["r²SCAN+rVV10 single point with electric field gradients (78 atoms, 72 k-points): 48 s on 16 vCPUs (Intel Xeon).", "r²SCAN+rVV10 single point (78 atoms, 72 k-points): 91 s on 16 vCPUs (Intel Xeon).", "Together these used 37 vCPU-minutes."]}}